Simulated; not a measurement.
{"formula": "Y3PdSn2", "space_group": "Pnma", "property": "Bader charges", "method": {"name": "r²SCAN, with Bader's analysis of the density", "program": "our DFT code", "known_error": "In our tests on over 100 crystals, our DFT code's and VASP's mean charges of an element differed by 0.01 e in the median, and by about 0.3 e at most, in perchlorates, where our DFT code's match a calculation with all the electrons."}, "notes": ["Sites are numbered by element in the order of the structure's list, and are given only where an element's atoms differ by 0.05 e or more.", "A Bader charge is not an oxidation state: in a salt it's usually smaller, and in an alloy it also counts how the atoms share the space.", "Our own script averages the atoms' charges, and gives any maximum of the density on a bond between two like atoms of a non-metal or metalloid to those atoms.", "Electrons between the atoms, as in an electride, count as an atom's unless the density has a maximum there.", "The values leave out spin–orbit coupling."], "caution": "The crystal's structure or ground state is in some doubt; see the notes after the results.", "values": {"mean_charges_e": {"Y": 1.59, "Pd": -1.43, "Sn": -1.67}, "charges_of_unlike_sites_e": {"Y1": 1.62, "Y2": 1.58, "Y3": 1.56, "Sn1": -1.87, "Sn2": -1.47}, "mean_basin_volumes_Å3": {"Y": 18.4, "Pd": 26.1, "Sn": 38.6}}, "structure": {"cell": {"a": 12.127, "b": 4.5, "c": 11.611}, "sites": [["Y", "4c", 0.0539, 0.25, 0.1292], ["Y", "4c", 0.2301, 0.25, 0.7992], ["Y", "4c", 0.3749, 0.25, 0.0566], ["Pd", "4c", 0.1233, 0.25, 0.3735], ["Sn", "4c", 0.3136, 0.25, 0.5029], ["Sn", "4c", 0.4957, 0.25, 0.811]], "relaxed_in": "r²SCAN", "starting_structure": "a calculated one from the Alexandria database"}, "ground_state": {"method": "r²SCAN", "program": "our DFT code", "energy_above_hull_meV_per_atom": 0, "magnetic_order": "ferromagnetic", "kind_of_order_is_decided_in_this_method": false}, "notes_on_the_results": {"notes": ["The remaining notes are on the crystal's structure and ground state.", "The magnetic order is undecided, since a rougher run with opposed spins, which are slight within the atomic spheres, ended near or below parallel spins and wasn't followed up. DFT often gives a metal weak moments that the real one lacks, so this one's may not be real."]}, "run_times": {"this_property": ["Our DFT code, r²SCAN single point with Bader charges (24 atoms, 144 k-points, spin-polarised): 93 s on 16 vCPUs (AMD EPYC)."]}}